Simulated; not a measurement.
{"formula": "Sr(NO3)2", "space_group": "Pa-3", "property": "point defect", "of": {"defect": "Li on Sr's site"}, "method": {"name": "DD-RSH-CAM supercell at one k-point, with the atoms held where r²SCAN left them after a search in PBEsol, and corrected for its size", "program": "VASP 6.6.1, with our DFT code for the band gap and the permittivities, and pydefect 0.10.1 for the correction", "known_error": "Four deep acceptors' levels were 0.4 to 1.2 eV deeper than measured."}, "notes": ["Charges from +1 to −1 were calculated, in a supercell of 72 atoms whose images lie 11.0 Å apart. There, at one mean-value k-point, away from Γ, VASP relaxed ten defect structures with PBEsol, and then, with r²SCAN, the best at each charge that the defect held. A relaxation stops, often at its first step in the second functional, once it is predicted to gain under 4 meV more in the first or 8 meV in the second, and that gain is counted. One that runs out of steps may have up to 50 meV left. The size correction (after Kumagai and Oba) uses a static permittivity of 5.6.", "Only the nearest neighbours are listed, so longer bonds may be left out.", "In our tests on nine oxides of Zn, Cd or main-group metals, DD-RSH-CAM's gap was always wider than the measured one, by 0.7 eV on average. So this gap may be too wide, and levels may lie nearer one edge or both than is given.", "The remaining notes are on the crystal's structure and ground state.", "The gap in r²SCAN is typically 20 to 30% too narrow, by our tests."], "caution": "Some of these results are doubtful; see the notes after them.", "values": {"host_band_gap_eV": 9.26, "stable_charges": [0, -1], "further_charges_may_be_stable": true, "transition_levels": [{"charges": "0/-1", "above_valence_band_eV": 3.13, "below_conduction_band_eV": 6.13}]}, "structure": {"cell": {"a": 7.767}, "sites": [["Sr", "4a", 0, 0, 0], ["N", "8c", 0.3412, 0.3412, 0.3412], ["O", "24d", 0.0273, 0.7296, 0.7806]], "relaxed_in": "r²SCAN", "starting_structure": "a measured one from the Crystallography Open Database"}, "ground_state": {"method": "r²SCAN", "program": "our DFT code", "energy_above_hull_meV_per_atom": 0, "magnetic_order": "none"}, "notes_on_the_results": {"notes": ["VASP then ran DD-RSH-CAM on three of the defect's structures and on the perfect cell, with the atoms held. Those are the states that were stable in r²SCAN or might become so, and the hybrid hasn't tested any other charge. The valence-band top is the perfect cell's highest level, moved by r²SCAN's step from its k-point to the true top, and the gap of 9.3 eV is DD-RSH-CAM's by our DFT code. DD-RSH-CAM's share of exact exchange falls from 100% at short range to 40% at long range, which is the inverse of the crystal's electronic permittivity, and is half way between at 0.3 Å.", "As the Fermi level rises through the gap, the defect's charge goes from 0 to −1. (0/−1) lies 3.13 eV above the valence-band top and 6.13 eV below the conduction-band bottom. No positive state was found to be stable in the gap (but no starting structure put a second hole into the first one's distortion).", "Counting from the valence-band top, the study from r²SCAN's energies, in HSE06's gap of 5.9 eV, has (0/−1) at 2.44 eV. That puts (0/−1) 3.44 eV below HSE06's conduction-band bottom. That study's energy at a charge of 0 isn't plain r²SCAN's, whose self-interaction tends to spread a carrier. The trapped hole's energy is taken from its orbital, as calculated in the same structure without that carrier.", "At a charge of −1, it has 6 O at 2.02 to 3.00 Å and 3 N at 2.85 to 2.88 Å, where Sr had 12 O at 2.71 to 2.82 Å and 6 N at 3.17 Å (of which 3 N are now 3.70 to 3.77 Å away and 6 O are now 3.05 to 3.58 Å away), and lies 0.9 Å off the site. At a charge of 0, with one unpaired electron and 80% of the atoms' spin on one O, it has 7 O at 1.96 to 2.96 Å and 3 N at 2.79 to 2.84 Å, where Sr had 12 O at 2.71 to 2.82 Å and 6 N at 3.17 Å (of which 3 N are now 3.45 to 3.90 Å away and 5 O are now 3.08 to 3.78 Å away), and lies 1.1 Å off the site.", "At a charge of 0, DD-RSH-CAM leaves a force of 5.4 eV/Å, net of any in the perfect cell, on an atom, so that state might gain up to some tenths of an eV by relaxing. With self-interaction taken out, the study in r²SCAN traps a hole 2.44 eV from the valence-band top, at a charge of 0. Methods can differ by half an eV or more on such a carrier, even on one structure."]}, "run_times": {"this_property": ["Our DFT code, r²SCAN DFPT permittivity and Born charges with their ground state (36 atoms, 3×3×3 k-mesh, further k-points of its own for the field's response): 16 s on 16 vCPUs (AMD EPYC).", "Our DFT code, RPA@r²SCAN dielectric matrix at one q-point with its ground state (36 atoms, 1 k-point, 1,955 empty bands, 150 eV screening cutoff): 55 s on 16 vCPUs (AMD EPYC).", "Our DFT code, DD-RSH-CAM single point (36 atoms, 3×3×3 k-mesh): 94 s on 16 vCPUs (AMD EPYC).", "Our DFT code, DD-RSH-CAM's screened stand-in single point with band energies (36 atoms, 3×3×3 k-mesh, bands at 1 k-point): 61 s on 16 vCPUs (AMD EPYC 9R45).", "Our DFT code, r²SCAN single point (36 atoms, 3×3×3 k-mesh): 7 s on 4 vCPUs (Intel Xeon 6975P-C).", "Our DFT code, HSE06 single point (36 atoms, 3×3×3 k-mesh): 44 s on 16 vCPUs (AMD EPYC).", "Our DFT code, HSE06 single point with band energies (36 atoms, 3×3×3 k-mesh, bands at 1 k-point): 76 s on 16 vCPUs (AMD EPYC).", "Our DFT code, r²SCAN single point with band energies (36 atoms, 54 k-points, bands at 4 k-points): 16 s on 4 vCPUs (AMD EPYC).", "Our DFT code, r²SCAN DFPT Γ-point phonons, permittivity and Born charges with their ground state (36 atoms, 3×3×3 k-mesh, further k-points of its own for the field's response): 47 s on 16 vCPUs (AMD EPYC).", "pydefect, finite-size charge corrections, 19 runs: 2 to 4 s each on 4 vCPUs, summing to 53 s.", "Its runs, timed or not, include those on the perfect crystal, and the semilocal search for the defect's structures."]}}